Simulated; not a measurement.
{"formula": "Zr2Ga2Al", "space_group": "P4/mbm", "property": "Bader charges", "method": {"name": "r²SCAN, with Bader's analysis of the density", "program": "our DFT code", "known_error": "In our tests on over 100 crystals, our DFT code's and VASP's mean charges of an element differed by 0.01 e in the median, and by about 0.3 e at most, in perchlorates, where our DFT code's match a calculation with all the electrons."}, "notes": ["A Bader charge is not an oxidation state: in a salt it's usually smaller, and in an alloy it also counts how the atoms share the space.", "Our own script averages the atoms' charges, and gives any maximum of the density on a bond between two like atoms of a non-metal or metalloid to those atoms.", "Electrons between the atoms, as in an electride, count as an atom's unless the density has a maximum there."], "caution": "The crystal's structure or ground state is in some doubt; see the notes after the results.", "values": {"mean_charges_e": {"Zr": 1.33, "Ga": -1.7, "Al": 0.75}, "mean_basin_volumes_Å3": {"Zr": 16.0, "Ga": 22.6, "Al": 14.2}}, "structure": {"cell": {"a": 6.72, "c": 4.049}, "sites": [["Zr", "4g", 0.177, 0.677, 0], ["Ga", "4h", 0.3721, 0.8721, 0.5], ["Al", "2b", 0, 0, 0.5]], "relaxed_in": "r²SCAN", "starting_structure": "a calculated one from the Alexandria database"}, "ground_state": {"method": "r²SCAN", "program": "our DFT code", "energy_above_hull_meV_per_atom": 39, "magnetic_order": "none"}, "notes_on_the_results": {"notes": ["The remaining notes are on the crystal's structure and ground state.", "The crystal lies 39 meV per atom above another structure of this formula, one built by analogy with a form of Hf₂Ga₂Al, in space group Fdd2."]}, "run_times": {"this_property": ["Our DFT code, r²SCAN single point with Bader charges (10 atoms, 504 k-points): 25 s on 4 vCPUs (Intel Xeon)."]}}